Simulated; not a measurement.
{"formula": "TiPd3", "space_group": "Pm-3m", "property": "phonon spectrum", "method": {"name": "harmonic phonons by finite displacements in r²SCAN", "program": "The DFT code for the forces and phonopy 4.13 for the interpolation, with our own scripts for the force constants and sums", "known_error": "In our tests on crystals that r²SCAN makes metals without moments, the entropy at 298 K was typically 2% from the measured one and at worst 13% too low (13 crystals), the highest optical frequency at Γ, without any longitudinal shift, typically 4% and at worst 14% (14), and the zone's boundary wasn't tested."}, "notes": ["The force constants are from frozen waves at 5 distinct wavevectors, on a superlattice that is at least 11 Å across.", "The electrons are smeared by 0.15 eV, which weakens any anomaly that comes from the Fermi surface.", "The sums over the modes are given whether or not the crystal survives to each temperature, and leave out anharmonicity, thermal expansion and the electrons' part.", "The k-points can move a metal's low modes far: in our tests a denser mesh raised one by half in one metal, and made a large imaginary one real in another.", "An instability that the Fermi surface causes between the calculated wavevectors could be missed, as could a weak one to a uniform strain.", "The Debye temperature is that of a Debye spectrum with the same mean frequency, and can lie far from the usual one, which rests on the sound waves.", "The dispersion's lines are in the reciprocal axes of the conventional cell, and run from Γ up to the wave that doubles the primitive cell. A point with * is interpolated, which is least sure for the lowest branches, and can make a real mode imaginary.", "The remaining notes are on the crystal's structure and ground state.", "A real form can lie above another if it is made at high pressure or temperature. DFT can also misrank two forms, as r²SCAN puts rutile above anatase, and hcp Co above bcc."], "caution": "The crystal's structure or ground state is in some doubt; see the notes after the results.", "values": {"has_imaginary_modes": false, "highest_frequency_cm-1": 249, "optical_frequencies_at_gamma_cm-1": [138, 138, 138, 142, 142, 142, 214, 214, 214], "frequencies_at_zone_boundary_cm-1": {"M": [66, 136, 140, 140, 142, 142, 180, 184, 189, 189, 201, 219], "R": [67, 67, 67, 119, 119, 119, 135, 135, 194, 194, 194, 249], "X": [105, 105, 130, 130, 143, 162, 166, 166, 181, 203, 203, 248]}, "dispersion_cm-1": {"(ζ, 0, 0)": {"ζ = 0": [0, 0, 0, 138, 138, 138, 142, 142, 142, 214, 214, 214], "ζ = 1/8*": [36, 36, 58, 138, 138, 139, 147, 147, 160, 213, 213, 213], "ζ = 1/4*": [68, 68, 106, 138, 138, 141, 156, 156, 191, 209, 209, 215], "ζ = 3/8*": [93, 93, 134, 134, 142, 143, 163, 163, 191, 205, 205, 237], "ζ = 1/2": [105, 105, 130, 130, 143, 162, 166, 166, 181, 203, 203, 248]}, "(ζ, ζ, 0)": {"ζ = 0": [0, 0, 0, 138, 138, 138, 142, 142, 142, 214, 214, 214], "ζ = 1/8*": [39, 50, 84, 133, 139, 144, 151, 151, 173, 207, 211, 216], "ζ = 1/4*": [70, 93, 122, 133, 140, 164, 166, 168, 190, 202, 205, 221], "ζ = 3/8*": [76, 119, 126, 141, 142, 158, 180, 187, 189, 192, 202, 218], "ζ = 1/2": [66, 136, 140, 140, 142, 142, 180, 184, 189, 189, 201, 219]}, "(ζ, ζ, ζ)": {"ζ = 0": [0, 0, 0, 138, 138, 138, 142, 142, 142, 214, 214, 214], "ζ = 1/8*": [50, 50, 103, 129, 144, 144, 154, 154, 185, 205, 205, 219], "ζ = 1/4": [79, 79, 105, 149, 149, 162, 162, 166, 187, 187, 219, 230], "ζ = 3/8*": [79, 80, 80, 133, 133, 144, 144, 168, 189, 189, 198, 241], "ζ = 1/2": [67, 67, 67, 119, 119, 119, 135, 135, 194, 194, 194, 249]}}, "density_of_states": {"bin_width_cm-1": 20, "percent_of_modes": [0, 0, 1, 5, 8, 8, 11, 16, 16, 17, 10, 6, 1]}, "mean_frequency_cm-1": 156, "mean_frequency_by_element_cm-1": {"Ti": 177, "Pd": 149}, "debye_temperature_of_the_mean_frequency_K": 299, "widest_gap_cm-1": 0, "zero_point_energy_meV_per_atom": 29.0, "vibrational_free_energy_meV_per_atom": {"50 K": 29, "100 K": 25, "200 K": 6, "298 K": -24, "600 K": -159, "1000 K": -399}, "vibrational_entropy_J_per_K_mol_atoms": {"50 K": 2.7, "100 K": 10.9, "200 K": 24.7, "298 K": 33.9, "600 K": 50.9, "1000 K": 63.5}, "isochoric_heat_capacity_J_per_K_mol_atoms": {"50 K": 6.9, "100 K": 16.6, "200 K": 22.3, "298 K": 23.7, "600 K": 24.6, "1000 K": 24.8}, "isochoric_specific_heat_at_298_K_J_per_g_K": 0.258, "mean_on_site_force_constant_N_per_m": {"Ti": 91, "Pd": 153}, "rms_displacement_along_one_axis_at_298_K_Å": {"Ti": 0.077, "Pd": 0.069}, "rms_displacement_along_one_axis_at_0_K_Å": {"Ti": 0.046, "Pd": 0.035}}, "structure": {"cell": {"a": 3.893}, "sites": [["Ti", "1a", 0, 0, 0], ["Pd", "3c", 0, 0.5, 0.5]], "relaxed_in": "r²SCAN", "starting_structure": "a calculated one from the Materials Project"}, "ground_state": {"method": "r²SCAN", "program": "dft", "energy_above_hull_meV_per_atom": 9, "magnetic_order": "none"}, "notes_on_the_results": {"notes": ["The zone's boundary is listed only where a wave doubles the cell. The softest mode there has 100% of its kinetic energy on Pd. Pd moves furthest.", "The spectrum has no gap wider than 6 cm⁻¹.", "The remaining notes are on the crystal's structure and ground state.", "The crystal lies 9 meV per atom above another structure of this formula, one from the Materials Project in space group P6_3/mmc."]}, "run_times": {"this_property": ["r²SCAN single point (4 atoms, 3,456 k-points): 10 s on 4 vCPUs (AMD EPYC).", "r²SCAN single point, 8 runs: from 26 s (4 atoms, 3,456 k-points) to 2.1 min (16 atoms, 864 k-points) on 16 vCPUs (AMD EPYC), summing to 8.2 min.", "phonopy, phonon spectrum and thermal properties from given force constants (4 atoms): 2 s on 4 vCPUs (AMD EPYC).", "phonopy, phonon density of states from given force constants (4 atoms): 2 s on 4 vCPUs (AMD EPYC).", "phonopy, phonon dispersion from given force constants (4 atoms): 1 s on 4 vCPUs (AMD EPYC).", "Together these used 2.2 vCPU-hours."]}}